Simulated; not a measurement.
{"formula": "MnInZrSe3", "space_group": "Cmcm", "property": "orbital make-up of the electronic states", "method": {"name": "r²SCAN, with Löwdin's projections of the states", "program": "our DFT code", "known_error": "In our tests on 61 crystals, our DFT code and VASP agreed within 0.05 eV on a centre and 1 point on a share nine times in ten, but another choice of orbitals often changes a share by 10 to 60% of itself, and typically moves a centre by 0.1 eV, or by 0.3 for an early metal's d and 0.7 for a metal's p."}, "notes": ["Our DFT code projects the states on free atoms' orbitals, made orthogonal by Löwdin's method, and our own script averages over energy, so counts and shares are approximate.", "A shell's centre is the mean energy of the middle 80% of its filled states, over all its element's atoms, and its marks are the means around their 10% and 90% points. Its count includes its share of the bonds, so a formally empty shell has one too.", "Energies are from the Fermi level, and states are counted down to −12 eV, or −17 for In 5s, In 5p, Zr 4d and Se 4p. A shell may have gaps between its marks, so its centre is a mean and needn't be a level. Weight in a distant band can pull a mark far out, and the centre too.", "Densities of states are of both spins, and are converged to about 5%, except beside narrow peaks and in dips. Those at the Fermi level are averaged over about 0.1 eV, so beside a steep edge they take in its tail.", "The rest of the states lies in shells that aren't named, such as most elements' outer s, or in no orbital, as between the atoms. Most metals' empty p shells aren't projected on, so their neighbours' counts and shares take in part of that weight.", "These states are calculated without spin–orbit coupling, which would split In 5p and Se 4p.", "The remaining notes are on the crystal's structure and ground state.", "Without a U, r²SCAN can turn an insulating sulfide or selenide with moments into a metal, as r²SCAN did GaV₄S₈ in our tests, though most such metals had no gap in HSE06 either.", "r²SCAN can give a metal moments that are too large, or that the real one lacks, and can choose the wrong order."], "caution": "The crystal's structure or ground state is in some doubt; see the notes after the results.", "values": {"filled_shells": {"Mn 3d": {"electrons_per_atom": 5.5, "centre_eV": -3.46, "lower_mark_eV": -5.0, "upper_mark_eV": -1.5}, "In 5s": {"electrons_per_atom": 1.9, "centre_eV": -4.21, "lower_mark_eV": -6.6, "upper_mark_eV": -1.8}, "In 5p": {"electrons_per_atom": 1.0, "centre_eV": null, "lower_mark_eV": null, "upper_mark_eV": -1.9}, "Zr 4d": {"electrons_per_atom": 2.9, "centre_eV": null, "lower_mark_eV": null, "upper_mark_eV": -0.4}, "Se 4p": {"electrons_per_atom": 4.6, "centre_eV": -3.9, "lower_mark_eV": -5.8, "upper_mark_eV": -1.9}}, "states_at_the_fermi_level_per_eV_per_atom": 0.33, "mean_states_per_eV_per_atom_in_ranges_from_the_fermi_level": {"−1.5 to 0 eV": 0.22, "−0.3 to 0 eV": 0.23, "0 to 0.3 eV": 0.31, "0 to 1.5 eV": 0.56}, "shares_at_the_fermi_level_percent": {"Zr 4d": 58, "Mn 3d": 19, "Se 4p": 10, "In 5p": 7, "In 5s": 1, "the rest": 5}, "states_at_the_fermi_level_per_eV_per_atom_of_its_element": {"Mn 3d": 0.38, "In 5s": 0.021, "In 5p": 0.13, "Zr 4d": 1.14, "Se 4p": 0.067}}, "structure": {"cell": {"a": 3.897, "b": 14.374, "c": 10.391}, "sites": [["Mn", "4c", 0, 0.4501, 0.25], ["In", "4c", 0, 0.7435, 0.25], ["Zr", "4a", 0, 0, 0], ["Se", "4c", 0, 0.0623, 0.25], ["Se", "8f", 0, 0.3683, 0.0413]], "relaxed_in": "r²SCAN", "starting_structure": "a calculated one from the Alexandria database"}, "ground_state": {"method": "r²SCAN", "program": "our DFT code", "energy_above_hull_meV_per_atom": 77, "magnetic_order": "antiferromagnetic", "kind_of_order_is_decided_in_this_method": false}, "notes_on_the_results": {"notes": ["Part of In 5p lies far down, among the s bands, which pull its lower mark down to −14.0 eV, and can pull its centre too, which comes out at −5.74 eV, so neither is given as a value.", "Part of Zr 4d lies far down, among the s bands, which pull its lower mark down to −9.0 eV, and can pull its centre too, which comes out at −3.38 eV, so neither is given as a value.", "Within 1.5 eV of the Fermi level the density of states, per eV and atom and averaged over about 0.1 eV, is highest (0.91) at +1.45 eV. Within 1.5 eV of the Fermi level it is lowest (0.11) at −0.90 eV.", "The remaining notes are on the crystal's structure and ground state.", "The magnetic order is undecided, since the lowest states are too close to rank with confidence."]}, "run_times": {"this_property": ["Our DFT code, r²SCAN single point with density of states (24 atoms, 108 k-points, 595-point k-mesh for the density of states, spin-polarised): 3.0 min on 16 vCPUs (AMD EPYC)."]}}